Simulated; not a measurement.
{"material": "Pb(111) on TaN-ended TaN(0001) (ε-TaN structure)", "family": "metal films on conducting carbides and nitrides", "design": {"metal": "Pb(111)", "substrate": "epsilon-TaN(0001):TaN"}, "interface": "Pb(111) on TaN-ended TaN(0001) (ε-TaN structure)", "metal_structure": "fcc", "model": "A clean film on a clean face, at 0 K. It is strained to a common cell with at least six of its atoms to a layer, and never to a smaller one or a multiple of that, even where the two lattices match, so it usually meets the face at many different sites. The work of adhesion is the work to part them, or twice the metal's surface energy if that is less. The contact angle follows from it by the Young–Dupré equation.", "method": "r²SCAN+rVV10 with PAW at 450 eV, in the DFT code. The learned potential PET-MAD searched for the face's reconstruction and the film's placing, and DFT relaxed the lowest that it found, with the ceramic's lower half held and the film's outer layers rigid. There is no dipole correction. Each material's crystal and surface energy, and an insulator's band edges, were calculated once beforehand, and aren't among this design's timed runs.", "check_against_measurements": {"summary": "The work of adhesion was compared with published wetting, mostly read at second hand (Samsonov 1980, Xiao 1996, Nicholas 1998, Frage 2002, and others). Nearly all is of liquid drops, whose works were divided by 0.78, the median ratio of the liquids' measured tensions to the calculated surface energies. Only six pairs on these crystals were scored, too few for a verdict. Changes between Ag, Cu, Co and Ni on TiN were 0.89 J/m² off, against 1.68 for predicting none. The one change of substrate was 2.7 J/m² off, against a single doubtful angle for Co on ZrN, so the least change is supported only for a change of metal. On TiN and TiC, Ag, Cu, Co and Sn came out 0.5 to 1.2 J/m² too high. Pairs that reacted in the laboratory or were disputed were left out, though some are allowed here, such as Co on TiC. The angle was not scored, and the height is unchecked. Those six are all on the rock salt structure. Two that were found later, Cu on Mo₂C and Ag on Ti₂SnC, were missed by 0.1 and 0.2 J/m². The second was calculated to wet fully, so its value is just twice silver's surface energy. The other structures are unchecked, as are films of Sb, Bi and compounds.", "properties": {"work of adhesion": {"bar": "missed, with an error in a change of 1.30 J/m² where at most 0.45 was allowed, on 4 independent changes where 8 were needed", "least_change_taken_as_resolved": "1.5 J/m²"}}}, "warnings": ["This face's ending names its highest atoms, or an ionic crystal's highest cation, which needn't make up its whole outer plane."], "work_of_adhesion_J_per_m2": 0.93, "work_to_part_J_per_m2": 1.06, "work_to_part_before_sides_relax_J_per_m2": 1.4, "work_to_part_by_PET_MAD_J_per_m2": 0.76, "given_back_as_sides_relax_J_per_m2": {"film": 0.21, "ceramic": 0.13}, "contact_angle_degrees": 0, "metal_surface_energy_J_per_m2": 0.47, "ceramic_surface_energy_mean_of_both_faces_J_per_m2": 3.96, "first_layer_above_highest_ceramic_atom_angstrom": 2.53, "first_layer_to_nearest_ceramic_atom": {"Pb–Ta": {"least_angstrom": 3.1, "mean_angstrom": 3.29, "film_atoms": 9, "film_atoms_near_the_least": 8, "near_means_within_angstrom": 0.35}, "Pb–N": {"least_angstrom": 2.49, "mean_angstrom": 2.8, "film_atoms": 9, "film_atoms_near_the_least": 5, "near_means_within_angstrom": 0.35}}, "in_the_top_angstrom_of_a_cell_of_the_bare_face": "1 Ta and 3 N", "area_angstrom2": 93.3, "film_principal_strains": [-0.0125, -0.0125], "angle_as_laid_between_film_shortest_in_plane_bond_and_face_shortest_repeat_degrees": 0.0, "k_mesh": [3, 3, 1], "crystals": ["TaN is indexed in P-62m, with a = 5.189 Å, c = 2.904 Å, as DFT relaxed it. It started from the Crystallography Open Database's entry 2106407, which PET-MAD relaxed first."], "structure_relaxed_by_PET_MAD": {"cell_angstrom": [[10.378, 0.0, 0.0], [5.189, 8.988, 0.0], [0.0, 0.0, 29.876]], "elements": ["Ta", "Ta", "Ta", "Ta", "N", "N", "N", "N", "N", "N", "N", "N", "N", "N", "N", "N", "Ta", "Ta", "Ta", "Ta", "Ta", "Ta", "Ta", "Ta", "Ta", "Ta", "Ta", "Ta", "N", "N", "N", "N", "N", "N", "N", "N", "N", "N", "N", "N", "Ta", "Ta", "Ta", "Ta", "Ta", "Ta", "Ta", "Ta", "Ta", "Ta", "Ta", "Ta", "N", "N", "N", "N", "N", "N", "N", "N", "N", "N", "N", "N", "Ta", "Ta", "Ta", "Ta", "Ta", "Ta", "Ta", "Ta", "Pb", "Pb", "Pb", "Pb", "Pb", "Pb", "Pb", "Pb", "Pb", "Pb", "Pb", "Pb", "Pb", "Pb", "Pb", "Pb", "Pb", "Pb", "Pb", "Pb", "Pb", "Pb", "Pb", "Pb", "Pb", "Pb", "Pb", "Pb", "Pb", "Pb", "Pb", "Pb", "Pb", "Pb", "Pb", "Pb"], "positions_angstrom": [[10.366, -0.029, 12.748], [12.988, 4.488, 12.763], [5.174, 0.024, 12.733], [7.782, 4.493, 13.176], [1.92, -0.001, 12.606], [4.522, 4.493, 12.573], [7.106, -0.003, 12.61], [9.587, 4.489, 12.551], [6.899, 6.029, 12.5], [4.216, 1.688, 12.6], [12.014, 6.17, 12.651], [9.401, 1.661, 12.626], [14.595, 7.299, 12.597], [12.009, 2.808, 12.651], [9.4, 7.318, 12.633], [6.9, 2.958, 12.497], [5.181, 5.994, 11.342], [2.593, 1.494, 11.314], [10.384, 5.995, 11.358], [7.786, 1.486, 11.333], [7.787, 7.496, 11.335], [5.178, 2.992, 11.342], [12.969, 7.491, 11.317], [10.382, 2.988, 11.355], [-0.001, -0.0, 9.766], [2.593, 4.494, 9.774], [5.187, 0.0, 9.768], [7.785, 4.493, 9.706], [2.017, -0.001, 9.812], [4.618, 4.496, 9.816], [7.206, 0.003, 9.811], [9.791, 4.495, 9.827], [6.78, 6.231, 9.814], [4.181, 1.749, 9.808], [11.961, 6.237, 9.821], [9.371, 1.75, 9.823], [4.179, 7.24, 9.81], [1.581, 2.75, 9.821], [9.369, 7.235, 9.824], [6.778, 2.756, 9.816], [5.189, 5.992, 8.369], [2.594, 1.498, 8.369], [10.378, 5.992, 8.369], [7.784, 1.498, 8.369], [7.784, 7.49, 8.369], [5.189, 2.996, 8.369], [12.972, 7.49, 8.369], [10.378, 2.996, 8.369], [10.378, 0.001, 6.877], [12.972, 4.494, 6.877], [5.189, 0.001, 6.877], [7.783, 4.494, 6.877], [2.028, 0.001, 6.921], [4.623, 4.495, 6.921], [7.217, 0.001, 6.921], [9.812, 4.495, 6.921], [6.769, 6.251, 6.923], [4.174, 1.757, 6.923], [11.958, 6.251, 6.923], [9.364, 1.757, 6.923], [14.552, 7.231, 6.92], [11.958, 2.737, 6.92], [9.363, 7.231, 6.92], [6.768, 2.737, 6.92], [5.19, 5.993, 5.5], [2.595, 1.499, 5.5], [10.378, 5.993, 5.5], [7.784, 1.499, 5.5], [7.781, 7.49, 5.5], [5.187, 2.997, 5.5], [12.97, 7.49, 5.5], [10.376, 2.997, 5.5], [15.84, 7.596, 15.664], [14.052, 4.498, 15.722], [17.679, 10.539, 14.822], [12.47, 7.42, 14.842], [10.534, 4.506, 15.49], [14.111, 10.639, 15.159], [19.317, 7.342, 15.184], [17.338, 4.495, 16.02], [21.047, 10.392, 15.674], [17.549, 8.522, 18.434], [15.762, 5.559, 18.758], [19.227, 11.458, 18.511], [14.064, 8.51, 18.362], [12.333, 5.507, 18.423], [15.811, 11.473, 18.358], [20.997, 8.45, 18.373], [19.282, 5.504, 18.529], [22.748, 11.443, 18.608], [19.241, 9.492, 21.516], [17.512, 6.496, 21.516], [15.782, 3.5, 21.516], [15.782, 9.492, 21.516], [14.052, 6.496, 21.516], [12.322, 3.5, 21.516], [12.322, 9.492, 21.516], [10.593, 6.496, 21.516], [8.863, 3.5, 21.516], [15.782, 7.494, 24.376], [14.052, 4.498, 24.376], [17.512, 10.49, 24.376], [12.322, 7.494, 24.376], [10.593, 4.498, 24.376], [14.052, 10.49, 24.376], [19.241, 7.494, 24.376], [17.512, 4.498, 24.376], [20.971, 10.49, 24.376]]}, "structure_relaxed_by_DFT": {"cell_angstrom": [[10.378, 0.0, 0.0], [5.189, 8.988, 0.0], [0.0, 0.0, 29.876]], "elements": ["Ta", "Ta", "Ta", "Ta", "N", "N", "N", "N", "N", "N", "N", "N", "N", "N", "N", "N", "Ta", "Ta", "Ta", "Ta", "Ta", "Ta", "Ta", "Ta", "Ta", "Ta", "Ta", "Ta", "N", "N", "N", "N", "N", "N", "N", "N", "N", "N", "N", "N", "Ta", "Ta", "Ta", "Ta", "Ta", "Ta", "Ta", "Ta", "Ta", "Ta", "Ta", "Ta", "N", "N", "N", "N", "N", "N", "N", "N", "N", "N", "N", "N", "Ta", "Ta", "Ta", "Ta", "Ta", "Ta", "Ta", "Ta", "Pb", "Pb", "Pb", "Pb", "Pb", "Pb", "Pb", "Pb", "Pb", "Pb", "Pb", "Pb", "Pb", "Pb", "Pb", "Pb", "Pb", "Pb", "Pb", "Pb", "Pb", "Pb", "Pb", "Pb", "Pb", "Pb", "Pb", "Pb", "Pb", "Pb", "Pb", "Pb", "Pb", "Pb", "Pb", "Pb"], "positions_angstrom": [[10.366, -0.019, 12.552], [12.981, 4.49, 12.562], [5.175, 0.021, 12.557], [7.764, 4.493, 12.593], [1.951, 0.015, 12.604], [4.538, 4.494, 12.58], [7.134, -0.015, 12.601], [9.741, 4.494, 12.629], [6.803, 6.183, 12.581], [4.193, 1.696, 12.577], [11.999, 6.198, 12.619], [9.392, 1.687, 12.621], [14.572, 7.294, 12.58], [11.996, 2.784, 12.621], [9.396, 7.304, 12.617], [6.8, 2.804, 12.582], [5.186, 5.994, 11.357], [2.592, 1.501, 11.308], [10.378, 5.994, 11.354], [7.776, 1.496, 11.355], [7.777, 7.492, 11.355], [5.187, 2.996, 11.355], [12.969, 7.488, 11.31], [10.376, 2.993, 11.354], [-0.002, 0.001, 9.756], [2.592, 4.494, 9.76], [5.187, -0.001, 9.755], [7.785, 4.494, 9.757], [2.028, -0.001, 9.806], [4.622, 4.494, 9.807], [7.217, 0.001, 9.806], [9.813, 4.494, 9.819], [6.77, 6.25, 9.809], [4.175, 1.759, 9.801], [11.954, 6.251, 9.809], [9.36, 1.759, 9.816], [4.175, 7.228, 9.802], [1.576, 2.736, 9.809], [9.36, 7.228, 9.815], [6.77, 2.738, 9.809], [5.189, 5.992, 8.369], [2.594, 1.498, 8.369], [10.378, 5.992, 8.369], [7.784, 1.498, 8.369], [7.784, 7.49, 8.369], [5.189, 2.996, 8.369], [12.972, 7.49, 8.369], [10.378, 2.996, 8.369], [10.378, 0.001, 6.877], [12.972, 4.494, 6.877], [5.189, 0.001, 6.877], [7.783, 4.494, 6.877], [2.028, 0.001, 6.921], [4.623, 4.495, 6.921], [7.217, 0.001, 6.921], [9.812, 4.495, 6.921], [6.769, 6.251, 6.923], [4.174, 1.757, 6.923], [11.958, 6.251, 6.923], [9.364, 1.757, 6.923], [14.552, 7.231, 6.92], [11.958, 2.737, 6.92], [9.363, 7.231, 6.92], [6.768, 2.737, 6.92], [5.19, 5.993, 5.5], [2.595, 1.499, 5.5], [10.378, 5.993, 5.5], [7.784, 1.499, 5.5], [7.781, 7.49, 5.5], [5.187, 2.997, 5.5], [12.97, 7.49, 5.5], [10.376, 2.997, 5.5], [15.888, 7.441, 15.408], [14.241, 4.522, 15.448], [17.709, 10.443, 14.673], [12.523, 7.506, 14.684], [10.518, 4.495, 14.995], [14.196, 10.604, 15.104], [19.381, 7.362, 15.117], [17.552, 4.488, 15.637], [21.076, 10.584, 15.378], [17.543, 8.495, 18.215], [15.788, 5.509, 18.34], [19.275, 11.431, 18.188], [14.106, 8.479, 18.127], [12.338, 5.456, 18.173], [15.826, 11.464, 18.182], [21.028, 8.468, 18.073], [19.321, 5.496, 18.246], [22.756, 11.441, 18.288], [19.275, 9.48, 21.089], [17.545, 6.484, 21.089], [15.815, 3.488, 21.089], [15.815, 9.48, 21.089], [14.086, 6.484, 21.089], [12.356, 3.488, 21.089], [12.356, 9.48, 21.089], [10.626, 6.484, 21.089], [8.897, 3.488, 21.089], [15.815, 7.482, 23.949], [14.086, 4.486, 23.949], [17.545, 10.478, 23.949], [12.356, 7.482, 23.949], [10.626, 4.486, 23.949], [14.086, 10.478, 23.949], [19.275, 7.482, 23.949], [17.545, 4.486, 23.949], [21.004, 10.478, 23.949]]}, "work_of_adhesion_is_capped": "The calculated work to part is larger than the metal's own work of cohesion, so the work of adhesion is the latter. The work to part is the interface's, and a margin of under about 0.1 J/m² doesn't settle which would break first.", "run_times": ["search of a film's placings with PET-MAD (108 atoms): 137 s on 16 vCPUs (AMD EPYC).", "r²SCAN+rVV10 relaxation of a slab, 5 runs (36 to 108 atoms): 38 to 755 s each on 16 vCPUs (AMD EPYC)."]}